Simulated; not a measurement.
{"material": "amorphous MgAl₂O₄", "nominal_atomic_percent": {"Al": 28.57, "Mg": 14.29, "O": 57.14}, "how_its_cells_were_made": "The learned potential PET-MAD-S 1.6 cooled 6 melts of about 98 atoms (starting temperature 3000 to 3400 K) at 66 to 74 K/ps, with its pressure corrected to DFT's, to 45% of their starting temperature, and then to 300 K in a few ps. VASP, in r²SCAN+rVV10 without spin, then relaxed each glass's atoms and volume at 0 K. Springs kept the hot anions from pairing. So fast a quench leaves more disorder than a real glass has, and the composition may really crystallise or unmix.", "cell": "Number 2 of 6. One cell's values scatter about the glass's.", "atoms_in_the_cell": {"Al": 28, "Mg": 14, "O": 56}, "structure": {"method": "A learned potential's quench, last relaxed in r²SCAN+rVV10 by our DFT code.", "cubic_cell_side_angstrom": 10.481, "positions_angstrom": {"Al": [[9.34, 4.94, 3.61], [7.56, 9.11, 0.17], [5.43, 3.68, 6.48], [1.52, 5.93, 9.97], [10.0, 9.89, 3.48], [1.09, 2.91, 10.46], [6.15, 3.02, 9.69], [0.05, 9.34, 6.61], [0.01, 10.47, 0.9], [8.38, 1.59, 0.2], [4.53, 5.17, 10.21], [2.44, 3.79, 5.68], [6.85, 9.38, 3.31], [4.15, 7.41, 8.47], [10.06, 3.18, 5.72], [8.14, 3.63, 8.1], [4.58, 3.49, 3.63], [5.7, 0.91, 1.73], [3.95, 8.38, 5.93], [3.38, 2.59, 8.45], [3.87, 9.37, 3.28], [2.73, 8.71, 0.44], [1.68, 6.56, 7.37], [7.43, 9.4, 7.48], [0.67, 7.27, 2.08], [2.67, 0.87, 1.64], [3.64, 6.52, 2.65], [9.5, 2.24, 2.95]], "Mg": [[6.85, 3.72, 1.96], [6.25, 6.02, 4.3], [2.95, 9.99, 7.86], [9.39, 6.53, 7.43], [5.09, 10.48, 9.67], [8.04, 6.91, 2.33], [0.18, 1.45, 8.19], [0.77, 6.39, 4.82], [1.92, 0.62, 5.14], [1.82, 4.2, 2.29], [6.54, 6.51, 7.35], [7.28, 5.99, 9.93], [8.28, 0.67, 5.61], [5.17, 0.74, 5.44]], "O": [[7.68, 5.05, 3.11], [9.85, 6.55, 3.07], [2.87, 3.57, 3.98], [10.43, 0.83, 2.51], [5.35, 2.53, 2.38], [1.73, 10.19, 0.58], [8.06, 3.0, 9.7], [6.42, 3.12, 7.84], [4.2, 0.31, 1.03], [6.25, 4.53, 0.3], [8.15, 2.23, 1.86], [1.21, 2.51, 5.77], [3.9, 7.86, 4.28], [2.14, 2.46, 1.32], [7.94, 7.44, 0.51], [5.36, 2.68, 5.04], [10.28, 1.67, 10.38], [8.88, 10.28, 0.19], [4.38, 3.5, 9.57], [2.67, 0.19, 3.28], [0.46, 6.19, 8.58], [0.4, 9.87, 4.95], [3.5, 5.6, 1.07], [7.97, 7.78, 7.17], [3.63, 8.24, 1.89], [3.57, 10.12, 5.85], [9.81, 4.91, 5.31], [8.33, 10.04, 3.94], [2.97, 6.04, 8.9], [5.45, 6.39, 9.2], [10.38, 3.75, 2.89], [5.19, 7.91, 7.06], [4.79, 5.26, 3.32], [3.72, 8.83, 9.48], [5.38, 10.34, 3.58], [1.43, 7.43, 0.47], [3.69, 3.43, 6.9], [9.41, 2.79, 7.29], [1.86, 6.35, 3.06], [9.08, 10.19, 7.18], [8.05, 5.35, 8.23], [1.96, 5.43, 6.05], [2.77, 7.94, 7.21], [6.72, 9.83, 1.58], [1.16, 10.4, 7.47], [0.32, 7.56, 6.39], [6.0, 5.24, 6.03], [0.93, 4.6, 0.42], [6.74, 9.46, 9.14], [1.68, 2.67, 8.84], [9.06, 2.2, 4.65], [6.38, 1.44, 0.06], [6.64, 10.48, 6.34], [10.42, 8.88, 2.11], [6.79, 7.69, 3.53], [4.03, 1.0, 8.41]]}}, "density": {"method": "The volume that VASP's r²SCAN+rVV10 gave after the learned potential's quench.", "known_error": "It was 4% from the measured density (root mean square) in 45 oxide glasses and dense films.", "g_per_cm3": 2.87}, "thermal_conductivity": {"method": "Calculated by the harmonic theory of Allen and Feldman, in r²SCAN+rVV10 without spin, by our plane-wave PAW DFT code. That relaxed the cell's atoms again at its volume, to 0.003 eV/Å, and found its force constants by perturbation theory, at 500 eV and Γ. They were interpolated to 4×4×4 wavevectors, with the long-ranged forces of the Born charges. A mode's diffusivity sums its couplings to the others by the heat flux, and we gave that sum's delta function a Gaussian's standard deviation of 1.5 meV, which is four spacings of the lower half of the modes. The modes have Bose–Einstein statistics, and the structure is frozen at every temperature. Anharmonicity, the long free paths of sound waves, any electrons' heat and a film's interfaces are left out.", "known_error": "It usually reads low, and it failed its check on films. For about 55 bulk oxide glasses at room temperature, it gave a median 0.8 of the measured value, and 0.65 to 1.1 for eight in ten. About a quarter of those were measured as diffusivities, which we multiplied by our own heat capacities. For 19 oxide and nitride films the median was 0.8 too, but that range was 0.5 to 1.6, and it predicted the changes between one laboratory's films no better than assuming none. In–Zn and In–Ga–Zn oxides read 0.45 to 0.75, and no oxide of Hf or Zr could be checked. Other temperatures are nearly unchecked, and the cold values can be much lower still, as Si₃N₄'s was at 100 K.", "at_300_k_w_per_m_k": 1.4, "along_x_y_and_z_at_300_k_w_per_m_k": [1.4, 1.39, 1.41], "by_temperature_w_per_m_k": {"100 K": 0.583, "150 K": 0.894, "200 K": 1.12, "250 K": 1.28, "300 K": 1.4, "400 K": 1.55, "500 K": 1.63, "600 K": 1.68}}, "dielectric_response": {"method": "Perturbation theory in r²SCAN+rVV10 by our DFT code, on a shifted 2×2×2 mesh, with the ions' part from the harmonic modes at Γ. One soft mode can dominate that part in a cell.", "known_error": "These weren't themselves checked against measurements. In 356 oxide cells both constants were a median 2% above those of a method in VASP, whose static constant erred by about 25% against measured oxides. That one was 1.6 to 1.8 times too high for five of nine films with much La or Zr, and only 0.4 to 0.6 of the four highest measured constants, those of Nb₂O₅, SrTa₂O₆, LaLuO₃ and a bismuth borate.", "electronic_dielectric_constant": 2.69, "static_dielectric_constant": 8.82, "mean_born_charges_e": {"Al": 2.6, "Mg": 1.96, "O": -1.79}}, "run_times": ["r²SCAN+rVV10 relaxation, perturbation theory with a field and Allen–Feldman sums in our DFT code (98 atoms): 354 s on 16 vCPUs (AMD EPYC)."]}